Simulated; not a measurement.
{"formula": "Ba2Mn2OSe2F2", "space_group": "I4/mmm", "property": "surface energy and band edges", "of": {"face": "(1 0 3)", "terminations": ["MnO, with Se at 0.79 Å beneath it as cut", "Se, with F at 0.10 Å beneath it as cut"]}, "method": {"name": "r²SCAN on a slab, with HSE06 for the band edges that are marked so", "program": "dft", "known_error": "Magnets with a gap are untested, and on ten faces of other crystals ionisation energies were on average 0.8 eV too low in r²SCAN and 0.4 eV off in HSE06, and up to 1.7 and 1.1 too low."}, "notes": ["Those differ slightly, which adds to the error of any difference between the runs, and can by itself fail a check.", "The slab was started in the crystal's magnetic order, and no other was tried at the face.", "The moments are sizes, for each element's outermost atoms, however deep those lie. Each is within a sphere whose radius is about 0.4 of its atom's shortest bond, so a change in that bond at the face changes the value by that alone.", "The slab's two sides differ, so its energy and stress are their means, and any pair of numbers is in the order of the terminations.", "The slab's atoms weren't shaken in DFT, so any distortion that orders the orbitals at the face may have been missed. In our tests with a U on six faces whose ions have a choice of orbitals, shaking lowered two surface energies, by 12 and 23%.", "The slab is bare and stoichiometric. A learned potential (PET-OMat) chose its cut and starting positions, from which r²SCAN relaxed it, with its middle held. A reconstruction may have been missed.", "The remaining notes are on the crystal's structure and ground state.", "r²SCAN can choose the wrong magnetic order, or give one to a crystal that really has none."], "caution": "The crystal's structure or ground state is in some doubt; see the notes after the results.", "values": {"mean_surface_energy_J_per_m2": 0.58, "ionisation_energy_eV": [3.78, 3.71], "electron_affinity_eV": [2.32, 2.25], "ionisation_energy_hse06_eV": [4.45, 4.46], "electron_affinity_hse06_eV": [1.82, 1.83], "mean_tensile_surface_stress_averaged_over_directions_N_per_m": 1.1, "outer_atoms_move_out_from_slab_middle_A": [{"Mn": -0.39, "O": -0.4}, {"Se": -0.15}], "moment_within_spheres_of_topmost_atoms_μB": [{"Mn": 3.98}, {"Mn": 3.93}], "their_moment_within_spheres_in_the_crystal_μB": [{"Mn": 4.02}, {"Mn": 4.02}]}, "structure": {"cell": {"a": 4.239, "c": 19.886}, "sites": [["Ba", "4e", 0, 0, 0.1715], ["Mn", "4c", 0, 0.5, 0], ["O", "2a", 0, 0, 0], ["Se", "4e", 0, 0, 0.4073], ["F", "4d", 0, 0.5, 0.25]], "relaxed_in": "r²SCAN", "starting_structure": "a calculated one from the Materials Project", "slab": {"atoms": 45, "thickness_A": 17.9, "surface_cell": {"a": 4.24, "b": 11.99, "gamma": 100.2}}}, "ground_state": {"method": "r²SCAN", "program": "dft", "energy_above_hull_meV_per_atom": 0, "magnetic_order": "antiferromagnetic"}, "notes_on_the_results": {"notes": ["The cut breaks 8.0 Ba–Se (3.38 Å), 4.0 Ba–F (2.63 Å), 4.0 Mn–Mn (3.00 Å), 4.0 Mn–Se (2.81 Å) and 2.0 Mn–O (2.12 Å) bonds per nm², besides 2.0 Ba–O (3.41 Å) contacts, for the two new faces together.", "Another cut of this face gives 0.58 J/m².", "The remaining notes are on the crystal's structure and ground state.", "Without a U, the gap in r²SCAN of a compound with moments on an open d shell can be several times too narrow."]}, "run_times": {"this_property": ["The learned potential PET-OMat, first guess at the structure, which DFT may not use (9 atoms): 13 s on 4 vCPUs (AMD EPYC).", "The learned potential PET-OMat, screening and relaxations of candidate slabs, 4 runs (at most 96 atoms): from 33 s (1 face) to 7.2 min (13 faces) on 16 vCPUs, summing to 10 min.", "r²SCAN single point, 25 runs (spin-polarised): from 9 s (18 atoms, 48 k-points) to 3.0 min (90 atoms, 6 k-points, cell with vacuum) on 16 vCPUs (AMD EPYC), summing to 27 min.", "r²SCAN single point, 5 runs (spin-polarised): from 21 s (9 atoms, 60 k-points) to 35 s (18 atoms, 30 k-points) on 4 vCPUs (AMD EPYC), summing to 2.4 min.", "r²SCAN relaxation in a fixed cell, 12 runs (spin-polarised, cell with vacuum): from 40 s (36 atoms, 9 k-points, 6 steps) to 3.5 min (90 atoms, 4 k-points, 6 steps) on 16 vCPUs (AMD EPYC), summing to 21 min.", "r²SCAN single point with band energies, 6 runs (spin-polarised, cell with vacuum): from 2.5 min (45 atoms, 10 k-points, bands at 24 k-points) to 16 min (90 atoms, 6 k-points, bands at 17 k-points) on 16 vCPUs, summing to 34 min.", "r²SCAN single point with band energies (9 atoms, 75 k-points, bands at 1 k-point, spin-polarised): 17 s on 4 vCPUs (AMD EPYC).", "HSE06 single point with band energies (9 atoms, 75 k-points, bands at 5 k-points, spin-polarised): 42 s on 16 vCPUs (AMD EPYC).", "HSE06 single point, 3 runs (9 k-points, spin-polarised, cell with vacuum): from 40 min (27 atoms) to 57 min (36 atoms) on 16 vCPUs (AMD EPYC), summing to 2.3 h.", "HSE06 single point, 3 runs (54 atoms, spin-polarised, cell with vacuum): from 40 min (3 k-points) to 1.7 h (4 k-points) on 32 vCPUs (AMD EPYC), summing to 3.1 h.", "r²SCAN single point, 2 runs (spin-polarised, cell with vacuum): 8.1 min (54 atoms, 16 k-points) and 10 min (36 atoms, 100 k-points) on 16 vCPUs (AMD EPYC).", "r²SCAN single point, 2 runs (54 atoms, 100 k-points, spin-polarised, cell with vacuum): 30 to 40 min each on 32 vCPUs (AMD EPYC).", "r²SCAN relaxation in a fixed cell, 3 runs (spin-polarised, cell with vacuum): from 7.7 min (36 atoms, 9 k-points, 5 steps) to 2.1 h (54 atoms, 49 k-points, 6 steps) on 16 vCPUs (AMD EPYC), summing to 2.5 h.", "r²SCAN single point with band energies (54 atoms, 100 k-points, bands at 38 k-points, spin-polarised, cell with vacuum): 42 min on 32 vCPUs (AMD EPYC).", "Together these used 266 vCPU-hours.", "These runs were for 7 cuts of its faces together."]}}